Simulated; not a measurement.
{"formula": "Bi4ZnO9", "space_group": "P2/c", "property": "band gap", "method": {"name": "HSE06, without phonons or spin–orbit coupling, but for the values that name the coupling", "program": "dft", "known_error": "In our tests on 150 semiconductors to which it gave 1 to 4 eV, HSE06 missed the measured gap by 0.3 eV on average, and was up to about 1 eV too narrow in ionic ones."}, "notes": ["The change that spin–orbit coupling makes to the gap is from HSE06 made self-consistent with it.", "Coordinates of k are in the reciprocal axes of the conventional cell."], "structure": {"cell": {"a": 8.087, "b": 5.69, "c": 11.118, "beta": 128.01}, "sites": [["Bi", "4g", 0.2049, 0.1856, 0.0628], ["Bi", "4g", 0.3701, 0.283, 0.849], ["Zn", "2e", 0, 0.2103, 0.25], ["O", "2f", 0.5, 0.0515, 0.25], ["O", "4g", 0.1212, 0.1452, 0.612], ["O", "4g", 0.1686, 0.3785, 0.2038], ["O", "4g", 0.2407, 0.0016, 0.4136], ["O", "4g", 0.3097, 0.4537, -0.0009]], "relaxed_in": "r²SCAN", "starting_structure": "a calculated one from the Alexandria database"}, "values": {"band_gap_eV": 2.38, "gap_type": "direct", "valence_top_at": "zone-boundary point k = (0.5, 0.5, 0)", "conduction_bottom_at": "zone-boundary point k = (0.5, 0.5, 0)", "least_direct_gap_eV": 2.38, "band_gap_with_spin_orbit_eV": 2.36, "least_direct_gap_with_spin_orbit_eV": 2.36}, "ground_state": {"method": "r²SCAN", "program": "dft", "energy_above_hull_meV_per_atom": 64, "band_gap_eV": 1.65, "band_gap_with_spin_orbit_eV": 1.64, "magnetic_order": "none"}, "notes_on_the_results": {"notes": ["The conduction bands are as low at a point near k = (0.37, 0.5, −0.78), to within 0.01 eV."]}, "run_times": {"this_property": ["HSE06 single point with band energies, 2 runs (28 atoms): 21 s (12 k-points, bands at 3 k-points) and 46 s (24 k-points, bands at 9 k-points) on 16 vCPUs (AMD EPYC).", "HSE06+SOC single point with band energies (28 atoms, 12 k-points, bands at 3 k-points): 1.9 min on 32 vCPUs (AMD EPYC).", "Together these used 80 vCPU-minutes."]}}